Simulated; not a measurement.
{"formula": "Fr2TlCeF6", "space_group": "Fm-3m", "property": "effective masses", "method": {"name": "r²SCAN+U without spin–orbit coupling or phonons, as the bare bands' conductivity masses, averaged over each edge's carriers at 300 K", "program": "The DFT code and BoltzTraP2 26.3.1"}, "notes": ["The distance to the next band is the least at one k-point, among the states within 0.1 eV of the edge.", "A density-of-states mass is that of one band with both spins which would hold as many carriers.", "Spin–orbit coupling on its heavy atoms can change the masses markedly.", "The moments are held in their order, which a real crystal may have lost at 300 K. Another order, even of nearly the same energy, can halve or double a heavy mass.", "Values are capped at 50 mₑ. A heavier mass is only rough, and the interpolation's noise can make it far too light.", "These masses can depend strongly on the U, and with the same U two codes differed by a quarter in one of our tests. Real carriers in such a crystal may hop as small polarons, which are left out.", "Coordinates of k are in the reciprocal axes of the conventional cell.", "The remaining notes are on the crystal's structure and ground state.", "Nearly all the compounds of Fr from which the hull is built are copies of like elements' compounds, so a missing competing phase is likelier than usual.", "In our tests on UO₂, CeO₂ and CeF₃, the gap in r²SCAN+U was about 1 to 3 eV too narrow (against the measured gaps in Chen and Kaltsoyannis, J. Phys. Chem. C 126, 11426, 2022; Lukens et al., Chemical Science, 2023; and Itoh et al., Journal of Luminescence, 2009).", "With spin–orbit coupling a gap in r²SCAN+U is usually too narrow, so it needn't be nearer the real one than the gap without.", "r²SCAN+U can choose the wrong magnetic order, or give one to a crystal that really has none."], "caution": "Some of these results are doubtful; see the notes after them.", "values": {"electron_mass_mₑ": 3.1, "electron_density_of_states_mass_mₑ": 5.8, "effective_density_of_conduction_states_at_300_K_per_cm3": 3.5e+20, "conduction_bottom_at": "near k = (0.67, 0, 0)", "distance_to_the_next_conduction_band_of_its_spin_eV": 0.0, "distance_to_the_conduction_bottom_of_the_other_spin_eV": 0.03, "hole_mass_mₑ": "over 50", "hole_density_of_states_mass_mₑ": 28, "effective_density_of_valence_states_at_300_K_per_cm3": 3.7e+21, "valence_top_at": "W", "distance_to_the_next_valence_band_of_its_spin_eV": 2.73, "distance_to_the_valence_top_of_the_other_spin_eV": 2.69}, "structure": {"cell": {"a": 9.914}, "sites": [["Fr", "8c", 0.25, 0.25, 0.25], ["Tl", "4a", 0, 0, 0], ["Ce", "4b", 0.5, 0.5, 0.5], ["F", "24e", 0.2692, 0, 0]], "relaxed_in": "r²SCAN+U (U = 1 eV on Ce)", "starting_structure": "a guess, made by putting other elements into another crystal's structure, with its cell estimated from like compounds, by learned potentials and a fit to DFT's volumes"}, "ground_state": {"method": "r²SCAN+U", "program": "dft", "energy_above_hull_meV_per_atom": 17, "magnetic_order": "ferromagnetic", "kind_of_order_is_decided_in_this_method": false}, "notes_on_the_results": {"notes": ["The valence band comes within 0.02 eV of its top at a point near k = (0.67, 0, 0) too.", "Holes, whose edge lies at W: 4300 mₑ in all directions. Their band comes within 0.02 eV of that edge at a point near k = (0.67, 0, 0), where the gap counts as direct. Their density-of-states mass, that of one band with both spins which would hold as many carriers as all their valleys do, is 28.1 mₑ. At the edge's own wavevector, the next band of its spin lies 3.08 eV lower. Among the states within 0.1 eV of the edge, that vertical distance falls to about 2.73 eV. The other spin's edge lies about 2.69 eV lower.", "The gap of these bands, 2.24 eV, is well under HSE06's, 3.76, so their edges may be other states than the real ones, or have other shapes.", "The conduction band may be cerium's 4f, which r²SCAN misplaces.", "The remaining notes are on the crystal's structure and ground state.", "The magnetic order is undecided, since the lowest states are too close to rank with confidence. The spins lie 7.0 Å or more apart and hardly couple, so they would be paramagnetic at all but the lowest temperatures."], "on_the_method": {"known_error": "We have no test on magnets or on bands as narrow as its electrons' and holes', whose masses depend strongly on the functional and the U, and whose real carriers often hop as small polarons."}}, "run_times": {"this_property": ["r²SCAN+U single point with band energies, 2 runs (10 atoms, 6×6×6 k-mesh, spin-polarised): 57 s (bands at 1 k-point) and 73 s (bands at 16 k-points) on 4 vCPUs (Intel Xeon).", "r²SCAN+U single point with band energies, 4 runs (10 atoms, 6×6×6 k-mesh, spin-polarised): from 23 s (bands at 82 k-points) to 74 s (bands at 320 k-points) on 16 vCPUs (Intel Xeon), summing to 3.0 min.", "BoltzTraP2, band interpolation and Boltzmann transport (10 atoms, 6 bands, 175 irreducible k-points): 5 s on 4 vCPUs (AMD EPYC).", "Together these used 58 vCPU-minutes."]}}